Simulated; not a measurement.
{"step": "MoO2Br2* → MoOBr2* + O*", "covered_by": "Br*, 7 in the cell, or 6.3 a nm²", "face": "Mo(321)", "about": "Part of a network of reactions for the thermal atomic layer deposition of Mo on itself. The slab was cut from the crystal at rev-vdW-DF2's lattice (a = 3.149 Å), and is 8.2 Å thick, with its lowest 45% of atoms held. It has narrow (110) terraces, between close-packed steps. In rev-vdW-DF2's tests of this slab with Cl, CO and an adatom, a finer k-mesh than the energies' moved an energy of adsorption by up to 0.02 eV (0.9%), a wider cell (where the site was the same) by 0.010 eV (0.5%), and more held layers by 0.007 eV (0.4%), where the percentages are of those energies' mean size.", "method": "Plane-wave PAW DFT in our DFT code. rev-vdW-DF2 made the structures and vibrations, from starts that learned potentials proposed, and r²SCAN+rVV10, optB88-vdW and RPBE are single points on those structures. optB88-vdW is close kin to rev-vdW-DF2, so their agreement shows little. RPBE has no dispersion, so it binds large fragments too weakly, to the slab and to each other. A star marks what is adsorbed. Energies are electronic, with no zero-point energy unless they say so. PET-MAD ran with D3 dispersion. The slab is Mo66, with its lowest 30 atoms held, in a cell of 1.11 nm² by 25 Å, with a dipole correction. Its k-mesh is 2×2 shifted for structures and 3×3 for energies, which are extrapolated from a Gaussian smearing of 0.2 eV. Each energy had a search for lower electronic states. rev-vdW-DF2's also tested for a magnet, and the other methods have spin only where it found one. In a bond or a structure the slab's atoms are marked (s) and the layer's (l), and z is from the slab's highest atom under the layer alone. Atoms count as bonded within 1.22 times the sum of their covalent radii plus 0.1 Å, and hollows of different stacking aren't told apart. Wavenumbers are with the slab held still, so by the reduced mass the stretch of a bond to one of its atoms is too low, by up to about half where that atom is much the lighter. The layer is held still too, so the stretch of a heavy atom's bond to one of its light atoms can be several times too low. The layer's copies are spectators, and whatever the equation names is added to them. Every structure has that same count, which stay whole on the slab but are arranged anew, and its energy is taken against the layer alone, as its own search arranged it, which needn't be the lowest way. What is added can squeeze the spectators into the rest of a small cell, which can cost more than on a wide face at this coverage. Only a metal atom that is added, bare or in a complex, may bond to spectators, and not if one of its ligands is their like. Any other bond to one counts as another species, and so as another step. Whether such a layer would form, or last at a process's temperature, isn't tested here. Each reactant and product is at its lowest found, in a cell of its own with the whole layer. But MoO2Br2* was sought by landing the free molecule, so a lower form may lie behind a barrier. A path may pass through such a form, and the values still count from the given one.", "the_layer_alone_in_rev-vdW-DF2": {"copies_by_their_bonds": {"Br to 3 Mo": 4, "Br to 2 Mo": 3}}, "search": "The learned potential PET-MAD began 18 scans and 40 guesses with the bonds half made, tried tops in 64 further arrangements of the spectators, and refined the lowest. DFT tried 3 of its lowest paths, and a lower one may exist. Moves between sites, of the spectators too, are taken to be faster than the step.", "known_errors": ["Against 15 barriers of small molecules on Ru, Rh, Ir and NiAl, derived from measurements (three are those of functionals that match molecular beams, one of them RPBE), the mean absolute error was 0.41 eV (46% of the mean size) in rev-vdW-DF2, 0.50 (55%) in r²SCAN+rVV10, 0.35 (39%) in optB88-vdW and 0.16 (18%) in RPBE. On average rev-vdW-DF2 put the 7 from the gas 0.56 eV (77%) too low, the 5 splittings on the surface 0.29 eV (31%) too low and the 3 recombinations 0.28 eV (22%) too high. In rev-vdW-DF2, 29 differences between them of over 0.2 eV (0.87 on average) were 58% off, and 86% had the right sign. So rev-vdW-DF2 missed our pass mark (0.2 eV and 25%, with differences under 50% off and 85% right in sign). RPBE met it. Trends between faces are barely tested. No measured case had a halogen, a precursor or a large ligand, or was on Mo or a silicide.", "In all 26 whole reactions that were checked against tabulated enthalpies (of metal halides, carbonyls and RuO₄), all four methods put the way from the gaseous precursor to the film too far uphill, by a mean 1.6 to 1.9 eV a molecule (47% to 57% of the mean size). Their spread doesn't show this error, and how it's shared among the steps is unknown.", "That check is of clean faces. Among spectators only two values were checked, water's binding among O on Ru and CO's barrier to burning among O on Rh (with 0.44 of a layer, against the measured 0.5), and the mean absolute error was 0.18 eV (20% of the mean size) in rev-vdW-DF2, 0.33 (37%) in r²SCAN+rVV10, 0.18 (21%) in optB88-vdW and 0.27 (30%) in RPBE. These are too few for a pass.", "A lower arrangement may exist. A fragment that is no step's reactant has seldom had such a start.", "Of 161 random states and tops on covered faces, a search twice as long from another seed found one lower by over 0.1 eV for 29 (18%), by 1.12 eV at most, and only a higher one for 25. It found one for 1 of the 2 that had none.", "In 14 random cases with no spin in the narrower cells, VASP's r²SCAN+rVV10 gave the saddles' heights over their two ends within 0.008 eV of this program's on average (1.0% of their mean size), and 0.04 eV at worst."], "outcome": "The top is a saddle that was converged on DFT's forces, with a negative curvature along its mode. DFT relaxations from its two sides gave the structures before and after it. Those could stop at 0.05 eV/Å, so either may be a shelf and no true minimum.", "top_above_the_reactants_eV": {"covered": {"rev-vdW-DF2": 0.48, "r²SCAN+rVV10": 0.58, "optB88-vdW": 0.52, "RPBE": 0.61, "range": "0.13 eV, 24% of their mean size (0.10 eV without RPBE)"}, "clean": {"rev-vdW-DF2": 0.21, "r²SCAN+rVV10": 0.19, "optB88-vdW": 0.22, "RPBE": 0.22}}, "top_above_the_free_molecule_eV": {"covered": {"rev-vdW-DF2": -3.09, "r²SCAN+rVV10": -3.57, "optB88-vdW": -2.89, "RPBE": -0.22, "range": "3.35 eV, 137% of their mean size (0.68 eV without RPBE)", "signs": "agree"}, "clean": {"rev-vdW-DF2": -6.25, "r²SCAN+rVV10": -6.97, "optB88-vdW": -6.16, "RPBE": -4.19}}, "rise_of_the_top_from_the_clean_face_eV": {"rev-vdW-DF2": 3.16, "r²SCAN+rVV10": 3.4, "optB88-vdW": 3.27, "RPBE": 3.97, "range": "0.81 eV, 23% of their mean size (0.24 eV without RPBE)", "signs": "agree"}, "entrance": "PET-MAD pressed the molecule through the layer onto the slab and lifted it off in several ways, and DFT relaxed only the highest point of the lowest one or two, with the height of its centre held and springs that keep its bonds from stretching far, which can raise it. A point whose layer then moved by over 0.8 Å is passed over, so the easiest way in may be lower. It lay 5.5 Å from the slab, and at -0.16 eV against the free molecule in rev-vdW-DF2. So no clear barrier over the gas was seen, but the potential may hide one further in.", "rates": {"about": "By transition-state theory, at kT/h over the highest in free energy of the top and the two sides, with no tunnelling, diffusion or count of equivalent paths. Where two fragments meet, a constant is per site, and is to be multiplied by both coverages. The adsorbate's atoms vibrate harmonically on a rigid slab, with imaginary modes and those under 50 cm⁻¹ raised to that, which understates the entropy of what is loosely bound. They leave out the layer's own vibrations and the entropy of its arrangements. The products apart have no energy here, so no rise to them is counted.", "°C": [200, 300, 400], "forward": {"rev-vdW-DF2_zero_point_change_to_the_top_eV": -0.01, "rev-vdW-DF2_prefactor_over_the_top_at_300_°C_per_s": "1.8e+12", "log10_rate_constant_per_s": {"rev-vdW-DF2": [7.2, 8.1, 8.8], "r²SCAN+rVV10": [6.2, 7.2, 8.0], "optB88-vdW": [6.8, 7.8, 8.4], "RPBE": [5.8, 6.9, 7.7], "range": [1.4, 1.2, 1.1], "range_without_RPBE": [1.0, 0.9, 0.8]}}, "from_the_gas": {"about": "Of an ideal gas that is trapped at every collision, and then either leaves or takes this step, on 15 sites a nm². It assumes a free way to where the path begins, which may be a ready hole in the layer, so the real chance may be orders of magnitude lower.", "collisions_per_site_and_s_at_10_Pa": [4800.0, 4300.0, 4000.0], "log10_chance_per_collision_if_the_way_in_is_free": {"rev-vdW-DF2": [0.0, 0.0, 0.0], "r²SCAN+rVV10": [0.0, 0.0, 0.0], "optB88-vdW": [0.0, 0.0, 0.0], "RPBE": [-4.7, -4.9, -5.1], "range": [4.7, 4.9, 5.1], "range_without_RPBE": [0.0, 0.0, 0.0]}}}, "in_rev-vdW-DF2": {"apart": {"MoO2Br2*": "Mo to 5 Mo; Br to 2 Mo; O to 2 Mo; O to 3 Mo", "O*": "O to 3 Mo"}, "along_the_path": {"before": {"eV_against_the_top_on_the_structures_mesh": -0.28, "parting_Mo1–O4_Å": 2.07, "bonded": "Mo to 6 Mo; Br to 2 Mo; Br to 1 Mo; O to 3 Mo; O to 2 Mo"}, "top": {"eV_against_the_top_on_the_structures_mesh": 0.0, "parting_Mo1–O4_Å": 2.67, "bonded": "Mo to 5 Mo; Br to 1 Mo (×2); O to 3 Mo; O to 2 Mo"}, "after": {"eV_against_the_top_on_the_structures_mesh": -0.19, "parting_Mo1–O4_Å": 3.25, "bonded": "Mo to 6 Mo; Br to 1 Mo (×2); O to 3 Mo; O to 2 Mo"}}, "at_the_top": {"bonds_to_the_slab_Å": {"Mo1–Mo(s)": [2.49, 2.71, 2.82, 2.92, 3.06], "Br2–Mo(s)": [2.71], "Br3–Mo(s)": [2.67], "O4–Mo(s)": [2.05, 2.06, 2.09], "O5–Mo(s)": [2.03, 2.05]}, "own_bonds_Å": {"Mo1–Br2": 2.5, "Mo1–Br3": 2.52, "Mo1–O5": 1.98}, "bader_charge_e": -2.03, "bader_charges_e": {"Mo1": 0.93, "Br2": -0.44, "Br3": -0.44, "O4": -1.06, "O5": -1.02}, "work_function_eV": {"the_layer_alone": 4.72, "with_it": 4.85}, "wavenumbers_cm-1": "68i 60 78 103 114 117 156 220 233 344 354 368 438 478 534", "to_the_nearest_spectators_Å": ["O5–Br(l) 3.16", "O5–Br(l) 3.33", "Br2–Br(l) 3.42"], "structure_Å": "Mo1 0.00 0.00 0.77; Br2 0.02 2.27 1.83; Br3 2.21 -0.76 1.72; O4 -2.49 0.92 0.51; O5 -1.04 -1.55 1.43; Mo(s) -0.34 -0.29 -1.69; Mo(s) 0.62 2.25 -0.81; Mo(s) 2.51 0.32 -0.70; Mo(s) -2.37 -1.05 -0.05; Mo(s) -0.47 -2.95 0.07; Mo(s) -2.35 1.48 -1.50; Mo(s) -4.48 0.73 0.01; Br(l) 0.57 -4.13 2.29; Br(l) -2.73 -4.42 1.42; Br(l) 2.81 4.20 2.19"}}, "doubts": ["Some of these results are doubtful; see the notes after them."], "notes_on_the_results": {"doubts": ["In rev-vdW-DF2 1 of 5 starts of MoO2Br2* on the clean face didn't stay as they were. The lowest of those became MoO2Br* + Br*, 0.12 eV below the given state, which may be short-lived.", "On PET-MAD 83 of 112 starts of MoO2Br2* on the clean face broke up, so it may split as it lands. Its state is only the lowest that stayed whole."]}, "run_times": ["a search for a fragment's layers with the learned potential PET-MAD (80 atoms): 1,200 s on 16 vCPUs (AMD EPYC).", "anneals by molecular dynamics, and relaxations with a learned potential, and not DFT (73 atoms): 96 s on one shared H100.", "relaxations with a learned potential, and not DFT (73 atoms): 1 s on one shared H100.", "rev-vdW-DF2 relaxation of a slab in our DFT code, 5 runs (73 atoms): 66 to 141 s each on 16 vCPUs (AMD EPYC).", "rev-vdW-DF2 single point on a slab in our DFT code, with a search for lower electronic states, 3 runs (73 to 78 atoms): 28 to 1,120 s each on 16 vCPUs (AMD EPYC, Intel Xeon).", "a search for a fragment's poses with the learned potential PET-MAD (71 atoms): 907 s on 16 vCPUs (Intel Xeon).", "a search for a step's saddles with the learned potential PET-MAD, 2 runs (71 to 78 atoms): 445 to 1,068 s each on 16 vCPUs (AMD EPYC, Intel Xeon).", "a search for a fragment's poses among spectators with the learned potential PET-MAD (78 atoms): 894 s on 16 vCPUs (Intel Xeon).", "rev-vdW-DF2 search for a saddle and its ends in our DFT code, with the learned potential PET-MAD choosing the steps (78 atoms): 2,235 s on 16 vCPUs (Intel Xeon).", "r²SCAN+rVV10 single point on a slab in our DFT code, with a search for lower electronic states, 2 runs (73 to 78 atoms): 178 to 283 s each on 16 vCPUs (AMD EPYC, Intel Xeon).", "optB88-vdW single point on a slab in our DFT code, with a search for lower electronic states, 2 runs (73 to 78 atoms): 58 to 86 s each on 16 vCPUs (AMD EPYC, Intel Xeon).", "RPBE single point on a slab in our DFT code, with a search for lower electronic states, 2 runs (73 to 78 atoms): 37 to 48 s each on 16 vCPUs (AMD EPYC).", "rev-vdW-DF2 force constants of an adsorbate by finite differences in our DFT code (78 atoms): 991 s on 16 vCPUs (Intel Xeon)."]}